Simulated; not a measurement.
{"formula": "Mo3PdPtN", "space_group": "P2_13", "property": "electric field gradients and quadrupole couplings", "method": {"name": "r²SCAN", "program": "dft", "known_error": "In our tests on 74 crystals, 83 quadrupole couplings of various elements lay typically 10% from the measured ones, and within 25% four times in five, though small ones can be far off."}, "notes": ["The gradients are for atoms at rest. Vzz is the tensor's principal value of largest size. A coupling is the size of eQVzz/h, for the isotope's tabulated quadrupole moment Q (Stone, IAEA, INDC(NDS)-0833, 2021).", "Spin–orbit coupling is left out, which can move the gradients at and beside Pt. In our tests it moved some heavy elements' by next to nothing, and Bi's in Bi₂Se₃ by over half."], "caution": "Some of these results are doubtful; see the notes after them.", "values": {"sites": {"Mo": {"Vzz_1e21_V_per_m2": -5.34, "asymmetry": 0.83, "isotope": "95Mo", "quadrupole_coupling_size_MHz": 2.84, "highest_NQR_line_MHz": 0.773}, "Pd": {"Vzz_1e21_V_per_m2": null}, "Pt": {"Vzz_1e21_V_per_m2": null}, "N": {"Vzz_1e21_V_per_m2": 0.47, "asymmetry": 0.0, "Vzz_axis": "along ⟨111⟩", "isotope": "14N", "quadrupole_coupling_size_MHz": 0.234, "highest_NQR_line_MHz": 0.175}}}, "structure": {"cell": {"a": 6.837}, "sites": [["Mo", "12b", 0.0464, 0.1222, 0.8023], ["Pd", "4a", 0.1923, 0.1923, 0.1923], ["Pt", "4a", 0.5589, 0.5589, 0.5589], ["N", "4a", 0.8737, 0.8737, 0.8737]], "relaxed_in": "r²SCAN", "starting_structure": "a calculated one from the Materials Project"}, "ground_state": {"method": "r²SCAN", "program": "dft", "energy_above_hull_meV_per_atom": 0, "magnetic_order": "none"}, "notes_on_the_results": {"notes": ["In 10²¹ V/m², Vzz comes out as +1.98 (asymmetry 0.00) at Pd and +1.46 (asymmetry 0.00) at Pt. That isn't given as a value, since it's what is left of large parts that cancel, on which our codes have disagreed.", "Among the atoms of N, Vzz lies along 4 different directions.", "By Löwdin's projections, N's p orbital along the axis of Vzz holds 1.36 electrons, and the two across it 1.37 each on average. These counts move charge from anions to cations, so they compare only between sites with like neighbours, and to about 0.03 electron. In our tests an imbalance of under 0.2 electron followed the gradient poorly.", "At Mo, a coarser mesh of k-points may change the gradient by up to a quarter, or by 0.04 × 10²¹ V/m² where it is small.", "Where the asymmetry is near 1, Vzz's sign and axis say little."]}, "run_times": {"this_property": ["r²SCAN single point with electric field gradients (24 atoms, 686 k-points): 18 s on 16 vCPUs (AMD EPYC).", "r²SCAN single point with electric field gradients (24 atoms, 250 k-points): 26 s on 4 vCPUs (AMD EPYC).", "r²SCAN single point (24 atoms, 250 k-points): 46 s on 4 vCPUs (AMD EPYC).", "Together these used 9.6 vCPU-minutes."]}}